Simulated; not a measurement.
{"formula": "LiIn(SeO4)2", "space_group": "C2/m", "property": "band gap", "method": {"name": "HSE06, without phonons or spin–orbit coupling, but for the values that name the coupling", "program": "dft", "known_error": "In our tests on crystals other than halides to which it gave 4 to 6 eV, HSE06 missed 14 measured band gaps by 0.4 eV on average, nearly always too narrow, and 28 edges of absorption by as much, either way."}, "notes": ["Coordinates of k are in the reciprocal axes of the conventional cell."], "structure": {"cell": {"a": 8.307, "b": 5.544, "c": 6.729, "beta": 92.14}, "sites": [["Li", "2a", 0, 0, 0], ["In", "2c", 0, 0, 0.5], ["Se", "4i", 0.3498, 0, 0.2501], ["O", "4i", 0.2367, 0, 0.052], ["O", "4i", 0.253, 0, 0.4606], ["O", "8j", 0.0305, 0.2584, 0.7428]], "relaxed_in": "r²SCAN", "starting_structure": "a calculated one, made by putting other elements into a structure from the Materials Project or the Crystallography Open Database and relaxing it with the learned potential PET-OMat"}, "values": {"band_gap_eV": 4.42, "gap_type": "indirect", "valence_top_at": "zone-boundary point k = (1, 0, 0)", "conduction_bottom_at": "Γ", "least_direct_gap_eV": 4.47, "least_direct_gap_at": "Γ", "band_gap_with_spin_orbit_eV": 4.43}, "ground_state": {"method": "r²SCAN", "program": "dft", "energy_above_hull_meV_per_atom": 5, "band_gap_eV": 3.19, "magnetic_order": "none"}, "notes_on_the_results": {"notes": ["The gap with spin–orbit coupling is HSE06's, plus the 0.01 eV that the coupling adds to the gap in r²SCAN on this structure."]}, "run_times": {"this_property": ["HSE06 single point with band energies (12 atoms, 36 k-points, bands at 4 k-points): 14 s on 16 vCPUs (Intel Xeon).", "r²SCAN+SOC single point with band energies (12 atoms, 60 k-points, with a search for the band edges over many further k-points): 16 s on 16 vCPUs (Intel Xeon).", "Together these used 8.0 vCPU-minutes.", "Of these, the runs added for a study of the band edges with spin–orbit coupling (methods run: r²SCAN+SOC) used 4.3 vCPU-minutes.", "A calculation may also rest on runs that weren't added for it."]}}